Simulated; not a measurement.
{"formula": "MgTi3N", "space_group": "Pm-3m", "property": "phonon spectrum", "method": {"name": "harmonic phonons by finite displacements in r²SCAN", "program": "The DFT code for the forces and phonopy 4.13 for the interpolation, with our own scripts for the force constants and sums", "known_error": "In our tests on crystals that r²SCAN makes metals without moments, the entropy at 298 K was typically 2% from the measured one and at worst 13% too low (13 crystals), the highest optical frequency at Γ, without any longitudinal shift, typically 4% and at worst 14% (14), and the zone's boundary wasn't tested."}, "notes": ["The force constants are from frozen waves at 6 distinct wavevectors, on a superlattice that is at least 14 Å across.", "The electrons are smeared by 0.15 eV, which weakens any anomaly that comes from the Fermi surface.", "The sums over the modes are given whether or not the crystal survives to each temperature, and leave out anharmonicity, thermal expansion and the electrons' part.", "The k-points can move a metal's low modes far: in our tests a denser mesh raised one by half in one metal, and made a large imaginary one real in another.", "An instability that the Fermi surface causes between the calculated wavevectors could be missed, as could a weak one to a uniform strain.", "The Debye temperature is that of a Debye spectrum with the same mean frequency, and can lie far from the usual one, which rests on the sound waves.", "The dispersion's lines are in the reciprocal axes of the conventional cell, and run from Γ up to the wave that doubles the primitive cell. A point with * is interpolated, which is least sure for the lowest branches, and can make a real mode imaginary."], "values": {"has_imaginary_modes": false, "highest_frequency_cm-1": 602, "optical_frequencies_at_gamma_cm-1": [200, 200, 200, 263, 263, 263, 302, 302, 302, 602, 602, 602], "frequencies_at_zone_boundary_cm-1": {"M": [89, 144, 144, 154, 201, 201, 258, 267, 290, 306, 306, 329, 528, 528, 574], "R": [136, 136, 136, 181, 181, 181, 275, 275, 340, 340, 340, 356, 523, 523, 523], "X": [157, 157, 176, 176, 182, 216, 222, 222, 288, 302, 302, 307, 537, 588, 588]}, "dispersion_cm-1": {"(ζ, 0, 0)": {"ζ = 0": [0, 0, 0, 200, 200, 200, 263, 263, 263, 303, 303, 303, 602, 602, 602], "ζ = 1/8*": [50, 50, 72, 199, 199, 212, 255, 258, 258, 302, 302, 302, 595, 601, 601], "ζ = 1/4*": [95, 95, 131, 198, 198, 238, 244, 244, 245, 298, 302, 302, 576, 596, 596], "ζ = 3/8*": [132, 132, 169, 191, 191, 222, 228, 228, 283, 296, 302, 302, 550, 591, 591], "ζ = 1/2": [157, 157, 176, 176, 182, 216, 222, 222, 288, 302, 302, 307, 537, 588, 588]}, "(ζ, ζ, 0)": {"ζ = 0": [0, 0, 0, 200, 200, 200, 263, 263, 263, 303, 303, 303, 602, 602, 602], "ζ = 1/8*": [56, 68, 107, 199, 208, 213, 247, 253, 254, 300, 302, 304, 593, 594, 599], "ζ = 1/4": [96, 119, 177, 197, 200, 226, 231, 233, 258, 299, 301, 307, 569, 569, 590], "ζ = 3/8*": [100, 147, 161, 165, 196, 210, 240, 253, 294, 304, 307, 310, 541, 541, 579], "ζ = 1/2": [89, 144, 144, 154, 201, 201, 258, 267, 290, 306, 306, 329, 528, 528, 574]}, "(ζ, ζ, ζ)": {"ζ = 0": [0, 0, 0, 200, 200, 200, 263, 263, 263, 303, 303, 303, 602, 602, 602], "ζ = 1/8*": [73, 73, 129, 207, 207, 216, 240, 249, 249, 297, 305, 305, 592, 592, 592], "ζ = 1/4*": [124, 124, 189, 192, 204, 204, 230, 230, 269, 291, 316, 316, 564, 564, 565], "ζ = 3/8*": [138, 138, 152, 184, 184, 188, 255, 255, 317, 329, 331, 331, 535, 535, 537], "ζ = 1/2": [136, 136, 136, 181, 181, 181, 275, 275, 340, 340, 340, 356, 523, 523, 523]}}, "density_of_states": {"bin_width_cm-1": 40, "percent_of_modes": [0, 1, 5, 10, 16, 17, 6, 21, 4, 0, 0, 0, 0, 9, 11, 0]}, "mean_frequency_cm-1": 292, "mean_frequency_by_element_cm-1": {"Mg": 283, "Ti": 223, "N": 507}, "debye_temperature_of_the_mean_frequency_K": 559, "widest_gap_cm-1": 167, "branch_groups": [{"branches": 12, "range_cm-1": [0, 356], "kinetic_energy_percent": {"Ti": 71, "Mg": 25}}, {"branches": 3, "range_cm-1": [523, 602], "kinetic_energy_percent": {"N": 85, "Ti": 15}}], "zero_point_energy_meV_per_atom": 54.2, "vibrational_free_energy_meV_per_atom": {"50 K": 54, "100 K": 53, "200 K": 43, "298 K": 25, "600 K": -70, "1000 K": -254}, "vibrational_entropy_J_per_K_mol_atoms": {"50 K": 0.8, "100 K": 4.7, "200 K": 14.1, "298 K": 21.8, "600 K": 37.5, "1000 K": 49.9}, "isochoric_heat_capacity_J_per_K_mol_atoms": {"50 K": 2.5, "100 K": 9.4, "200 K": 17.5, "298 K": 20.8, "600 K": 23.7, "1000 K": 24.5}, "isochoric_specific_heat_at_298_K_J_per_g_K": 0.572, "mean_on_site_force_constant_N_per_m": {"Mg": 119, "Ti": 167, "N": 226}, "rms_displacement_along_one_axis_at_298_K_Å": {"Mg": 0.075, "Ti": 0.072, "N": 0.069}, "rms_displacement_along_one_axis_at_0_K_Å": {"Mg": 0.051, "Ti": 0.043, "N": 0.053}}, "structure": {"cell": {"a": 4.178}, "sites": [["Mg", "1a", 0, 0, 0], ["Ti", "3c", 0, 0.5, 0.5], ["N", "1b", 0.5, 0.5, 0.5]], "relaxed_in": "r²SCAN", "starting_structure": "a calculated one from the Open Quantum Materials Database"}, "ground_state": {"method": "r²SCAN", "program": "dft", "energy_above_hull_meV_per_atom": 97, "magnetic_order": "none"}, "notes_on_the_results": {"notes": ["The zone's boundary is listed only where a wave doubles the cell. The softest mode there has 100% of its kinetic energy on Ti. Ti moves furthest."]}, "run_times": {"this_property": ["r²SCAN single point (5 atoms, 12×12×12 k-mesh): 13 s on 4 vCPUs (Intel Xeon).", "r²SCAN single point, 15 runs: from 32 s (5 atoms, 12×12×12 k-mesh) to 2.5 min (20 atoms, 432 k-points) on 16 vCPUs (Intel Xeon), summing to 21 min.", "phonopy, phonon spectrum and thermal properties from given force constants (5 atoms): 1 s on 4 vCPUs (Intel Xeon).", "phonopy, phonon density of states from given force constants (5 atoms): 2 s on 4 vCPUs (Intel Xeon).", "phonopy, phonon dispersion from given force constants (5 atoms): 1 s on 4 vCPUs (Intel Xeon).", "Together these used 5.7 vCPU-hours."]}}